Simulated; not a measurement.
{"formula": "Ag6TaVS8", "space_group": "P-4m2", "property": "spin–orbit splittings at the band edges", "method": {"name": "r²SCAN with spin–orbit coupling", "program": "dft", "known_error": "In our tests on 11 semiconductors with no atom heavier than tellurium, r²SCAN's split-off energies were typically 5% under the measured ones (in Carrier and Wei, arXiv:cond-mat/0403409), while its gaps are usually too narrow, and its spin splittings have had only one test against measurement (Sakano et al., arXiv:1205.3005)."}, "notes": ["The bands, and so the gap, were made self-consistent with spin–orbit coupling, with no atom moved.", "The remaining notes are on the crystal's structure and ground state.", "r²SCAN+rVV10 puts Cu's and Ag's filled d levels too high, so such a compound's gap is typically 0.6 to 1.1 eV too narrow, and can close."], "values": {"r²SCAN_gap_without_the_coupling_eV": 1.02, "r²SCAN_gap_with_the_coupling_eV": 0.97, "valence_top_at": "Z", "conduction_bottom_at": "Γ", "valence_split_off_energy_eV": 0.073, "valence_spin_splitting_meV": 0, "valence_spin_splitting_coefficient_α_eV_Å": "under 0.05", "conduction_spin_splitting_meV": 0, "conduction_spin_splitting_coefficient_α_eV_Å": "under 0.05"}, "structure": {"cell": {"a": 8.437, "c": 5.973}, "sites": [["Ag", "1a", 0, 0, 0], ["Ag", "1b", 0.5, 0.5, 0], ["Ag", "4i", 0.2479, 0.2479, 0.5], ["Ta", "1c", 0.5, 0.5, 0.5], ["V", "1d", 0, 0, 0.5], ["S", "4j", 0.2159, 0, 0.2827], ["S", "4k", 0.2738, 0.5, 0.2752]], "relaxed_in": "r²SCAN+rVV10", "starting_structure": "a calculated one from the Open Quantum Materials Database"}, "ground_state": {"method": "r²SCAN+rVV10", "program": "dft", "energy_above_hull_meV_per_atom": 46, "magnetic_order": "none"}, "notes_on_the_results": {"notes": ["Without the coupling, the valence edge at Z has three levels within 7.2 meV. With it, the second pair of levels there lies 71 meV lower than the first, and the third 75 meV lower. That fits one threefold level which the crystal field has split, with a split-off energy of 73 meV, though the levels' orbitals weren't examined. The coupling has the reverse of its sign in p orbitals, so papers often give this energy a minus sign.", "Without the coupling, the conduction edge isn't a threefold level that lies clear of the other bands, so it gets no split-off energy.", "Spins at the valence edge: the band's two branches lie within 1 meV of each other. Near Z they have no splitting that is linear in k, or one with a coefficient under 0.05 eV Å.", "Spins at the conduction edge: the band's two branches lie within 1 meV of each other. Near Γ they have no splitting that is linear in k, or one with a coefficient under 0.05 eV Å. The fit gives about 0.010, which is too small to be resolved here."]}, "run_times": {"this_property": ["r²SCAN single point, 2 runs (16 atoms): 15 s (24 k-points) and 42 s (175 k-points) on 4 vCPUs (AMD EPYC).", "r²SCAN single point with band energies (16 atoms, 24 k-points, bands at 59 k-points): 20 s on 16 vCPUs (AMD EPYC).", "r²SCAN single point with band energies (16 atoms, 24 k-points, bands at 24 k-points): 28 s on 4 vCPUs (AMD EPYC).", "r²SCAN+SOC single point with band energies (16 atoms, 24 k-points, with a search for the band edges over many further k-points): 85 s on 16 vCPUs (AMD EPYC).", "Together these used 34 vCPU-minutes."]}}